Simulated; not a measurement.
{"formula": "BaMo2TeO9", "space_group": "P2_1", "property": "infrared spectrum", "method": {"name": "r²SCAN, from the harmonic vibrations at Γ and the Born charges", "program": "dft", "known_error": "In our tests of r²SCAN on 200 measured infrared and Raman lines of 41 crystals, half of the frequencies were within 1.6% and nine in ten within 7%, soft ones worst, but no intensity was compared with a measurement."}, "notes": ["By symmetry, the optical modes are 38A + 37B, seen in both Raman and infrared spectra.", "Only a few kinds of bond are examined in naming a mode's motion, so it may also stretch others.", "The lines are at their harmonic, transverse frequencies. Stability away from Γ wasn't calculated. Intensities are areas, averaged over directions and for a mole of the formula as it's written. A relative one has the largest as 100. Brackets give the direction of the field that is absorbed. Only the main shares of the kinetic energy are given.", "The values leave out spin–orbit coupling.", "The remaining notes are on the crystal's structure and ground state.", "In a wide-gap oxide of Ti, V, Nb, Ta, Mo or W, the gap in r²SCAN is typically 0 to 15% below the measured edge of absorption, by our tests."], "caution": "Some of these results are doubtful; see the notes after them.", "structure": {"cell": {"a": 5.566, "b": 7.488, "c": 8.852, "beta": 90.74}, "sites": [["Ba", "2a", 0.2221, 0, 0.4333], ["Mo", "2a", 0.2759, 0.5273, 0.2719], ["Mo", "2a", 0.2893, 0.7065, 0.8254], ["Te", "2a", 0.1168, 0.2682, 0.9227], ["O", "2a", 0.0029, 0.1492, 0.6947], ["O", "2a", 0.0393, 0.4864, 0.8312], ["O", "2a", 0.0484, 0.3492, 0.1289], ["O", "2a", 0.2103, 0.6868, 0.0578], ["O", "2a", 0.211, 0.7237, 0.6343], ["O", "2a", 0.2737, 0.3727, 0.4183], ["O", "2a", 0.4716, 0.9081, 0.8566], ["O", "2a", 0.4844, 0.0495, 0.171], ["O", "2a", 0.4823, 0.6845, 0.3363]], "relaxed_in": "r²SCAN", "starting_structure": "a measured one from the Crystallography Open Database"}, "values": {"infrared_active_lines": 75, "strongest_line_cm-1": 568, "its_intensity_km_per_mol": 991, "total_intensity_km_per_mol": 12062, "highest_polar_longitudinal_frequency_cm-1": 946, "lines": [{"frequency_cm-1": 46, "symmetry": "A (∥ b)", "relative_intensity": 0, "raman_active": true, "kinetic_energy": "Ba 60%, O 18%"}, {"frequency_cm-1": 50, "symmetry": "B (⊥ b)", "relative_intensity": 9, "raman_active": true, "kinetic_energy": "Ba 56%, O 26%"}, {"frequency_cm-1": 60, "symmetry": "A (∥ b)", "relative_intensity": 0, "raman_active": true, "kinetic_energy": "Ba 34%, O 29%, Te 19%"}, {"frequency_cm-1": 64, "symmetry": "B (⊥ b)", "relative_intensity": 1, "raman_active": true, "kinetic_energy": "Ba 59%, Mo 21%, O 17%"}, {"frequency_cm-1": 71, "symmetry": "B (⊥ b)", "relative_intensity": 6, "raman_active": true, "kinetic_energy": "Te 41%, Mo 33%, O 22%"}, {"frequency_cm-1": 74, "symmetry": "A (∥ b)", "relative_intensity": 0, "raman_active": true, "kinetic_energy": "Ba 53%, O 18%, Mo 16%"}, {"frequency_cm-1": 82, "symmetry": "A (∥ b)", "relative_intensity": 2, "raman_active": true, "kinetic_energy": "Te 27%, O 26%, Ba 25%"}, {"frequency_cm-1": 92, "symmetry": "B (⊥ b)", "relative_intensity": 11, "raman_active": true, "kinetic_energy": "O 39%, Mo 23%, Ba 21%"}, {"frequency_cm-1": 92, "symmetry": "A (∥ b)", "relative_intensity": 4, "raman_active": true, "kinetic_energy": "Ba 68%"}, {"frequency_cm-1": 97, "symmetry": "B (⊥ b)", "relative_intensity": 2, "raman_active": true, "kinetic_energy": "O 34%, Ba 33%, Mo 27%"}, {"frequency_cm-1": 98, "symmetry": "A (∥ b)", "relative_intensity": 0, "raman_active": true, "kinetic_energy": "Te 32%, Mo 29%, O 26%"}, {"frequency_cm-1": 105, "symmetry": "A (∥ b)", "relative_intensity": 2, "raman_active": true, "kinetic_energy": "O 50%, Mo 41%"}, {"frequency_cm-1": 111, "symmetry": "B (⊥ b)", "relative_intensity": 14, "raman_active": true, "kinetic_energy": "Ba 53%, O 25%"}, {"frequency_cm-1": 126, "symmetry": "A (∥ b)", "relative_intensity": 3, "raman_active": true, "kinetic_energy": "O 58%, Te 21%"}, {"frequency_cm-1": 127, "symmetry": "B (⊥ b)", "relative_intensity": 1, "raman_active": true, "kinetic_energy": "O 47%, Mo 36%, Te 16%"}, {"frequency_cm-1": 139, "symmetry": "A (∥ b)", "relative_intensity": 8, "raman_active": true, "kinetic_energy": "O 45%, Mo 41%"}, {"frequency_cm-1": 147, "symmetry": "A (∥ b)", "relative_intensity": 17, "raman_active": true, "kinetic_energy": "O 48%, Mo 47%"}, {"frequency_cm-1": 150, "symmetry": "B (⊥ b)", "relative_intensity": 5, "raman_active": true, "kinetic_energy": "O 56%, Mo 18%"}, {"frequency_cm-1": 156, "symmetry": "B (⊥ b)", "relative_intensity": 2, "raman_active": true, "kinetic_energy": "O 66%, Te 18%"}, {"frequency_cm-1": 171, "symmetry": "A (∥ b)", "relative_intensity": 38, "raman_active": true, "kinetic_energy": "O 70%"}, {"frequency_cm-1": 172, "symmetry": "B (⊥ b)", "relative_intensity": 3, "raman_active": true, "kinetic_energy": "O 52%, Mo 28%, Te 19%"}, {"frequency_cm-1": 173, "symmetry": "B (⊥ b)", "relative_intensity": 0, "raman_active": true, "kinetic_energy": "O 77%, Mo 15%"}, {"frequency_cm-1": 174, "symmetry": "A (∥ b)", "relative_intensity": 0, "raman_active": true, "kinetic_energy": "O 77%, Te 17%"}, {"frequency_cm-1": 180, "symmetry": "A (∥ b)", "relative_intensity": 0, "raman_active": true, "kinetic_energy": "O 67%, Mo 18%"}, {"frequency_cm-1": 194, "symmetry": "B (⊥ b)", "relative_intensity": 10, "raman_active": true, "kinetic_energy": "O 57%, Te 23%, Mo 20%"}, {"frequency_cm-1": 207, "symmetry": "A (∥ b)", "relative_intensity": 18, "raman_active": true, "kinetic_energy": "O 61%, Mo 33%"}, {"frequency_cm-1": 210, "symmetry": "B (⊥ b)", "relative_intensity": 15, "raman_active": true, "kinetic_energy": "O 86%"}, {"frequency_cm-1": 217, "symmetry": "A (∥ b)", "relative_intensity": 2, "raman_active": true, "kinetic_energy": "O 56%, Mo 33%"}, {"frequency_cm-1": 220, "symmetry": "A (∥ b)", "relative_intensity": 9, "raman_active": true, "kinetic_energy": "O 60%, Mo 25%"}, {"frequency_cm-1": 221, "symmetry": "B (⊥ b)", "relative_intensity": 15, "raman_active": true, "kinetic_energy": "O 69%, Mo 20%"}, {"frequency_cm-1": 233, "symmetry": "B (⊥ b)", "relative_intensity": 7, "raman_active": true, "kinetic_energy": "O 58%, Mo 27%, Te 15%"}, {"frequency_cm-1": 253, "symmetry": "A (∥ b)", "relative_intensity": 2, "raman_active": true, "kinetic_energy": "O 90%"}, {"frequency_cm-1": 254, "symmetry": "B (⊥ b)", "relative_intensity": 42, "raman_active": true, "kinetic_energy": "O 80%, Mo 18%"}, {"frequency_cm-1": 270, "symmetry": "A (∥ b)", "relative_intensity": 33, "raman_active": true, "kinetic_energy": "O 85%"}, {"frequency_cm-1": 270, "symmetry": "B (⊥ b)", "relative_intensity": 7, "raman_active": true, "kinetic_energy": "O 70%, Mo 21%"}, {"frequency_cm-1": 298, "symmetry": "A (∥ b)", "relative_intensity": 2, "raman_active": true, "kinetic_energy": "O 73%, Mo 16%"}, {"frequency_cm-1": 310, "symmetry": "B (⊥ b)", "relative_intensity": 3, "raman_active": true, "kinetic_energy": "O 77%, Mo 22%"}, {"frequency_cm-1": 316, "symmetry": "A (∥ b)", "relative_intensity": 3, "raman_active": true, "kinetic_energy": "O 86%"}, {"frequency_cm-1": 331, "symmetry": "B (⊥ b)", "relative_intensity": 27, "raman_active": true, "kinetic_energy": "O 92%"}, {"frequency_cm-1": 334, "symmetry": "A (∥ b)", "relative_intensity": 31, "raman_active": true, "kinetic_energy": "O 91%"}, {"frequency_cm-1": 348, "symmetry": "A (∥ b)", "relative_intensity": 0, "raman_active": true, "kinetic_energy": "O 92%"}, {"frequency_cm-1": 359, "symmetry": "B (⊥ b)", "relative_intensity": 15, "raman_active": true, "kinetic_energy": "O 86%"}, {"frequency_cm-1": 367, "symmetry": "B (⊥ b)", "relative_intensity": 20, "raman_active": true, "kinetic_energy": "O 80%, Mo 20%"}, {"frequency_cm-1": 373, "symmetry": "A (∥ b)", "relative_intensity": 0, "raman_active": true, "kinetic_energy": "O 94%"}, {"frequency_cm-1": 375, "symmetry": "B (⊥ b)", "relative_intensity": 15, "raman_active": true, "kinetic_energy": "O 88%"}, {"frequency_cm-1": 380, "symmetry": "A (∥ b)", "relative_intensity": 0, "raman_active": true, "kinetic_energy": "O 73%, Mo 25%"}, {"frequency_cm-1": 389, "symmetry": "A (∥ b)", "relative_intensity": 0, "raman_active": true, "kinetic_energy": "O 95%"}, {"frequency_cm-1": 397, "symmetry": "B (⊥ b)", "relative_intensity": 11, "raman_active": true, "kinetic_energy": "O 88%"}, {"frequency_cm-1": 403, "symmetry": "B (⊥ b)", "relative_intensity": 10, "raman_active": true, "kinetic_energy": "O 93%"}, {"frequency_cm-1": 405, "symmetry": "A (∥ b)", "relative_intensity": 3, "raman_active": true, "kinetic_energy": "O 94%"}, {"frequency_cm-1": 441, "symmetry": "B (⊥ b)", "relative_intensity": 4, "raman_active": true, "kinetic_energy": "O 97%"}, {"frequency_cm-1": 451, "symmetry": "B (⊥ b)", "relative_intensity": 26, "raman_active": true, "kinetic_energy": "O 89%"}, {"frequency_cm-1": 463, "symmetry": "B (⊥ b)", "relative_intensity": 26, "raman_active": true, "kinetic_energy": "O 86%"}, {"frequency_cm-1": 463, "symmetry": "A (∥ b)", "relative_intensity": 3, "raman_active": true, "kinetic_energy": "O 82%, Mo 17%"}, {"frequency_cm-1": 482, "symmetry": "A (∥ b)", "relative_intensity": 3, "raman_active": true, "kinetic_energy": "O 95%"}, {"frequency_cm-1": 548, "symmetry": "A (∥ b)", "relative_intensity": 21, "raman_active": true, "kinetic_energy": "O 94%"}, {"frequency_cm-1": 568, "symmetry": "B (⊥ b)", "relative_intensity": 100, "raman_active": true, "kinetic_energy": "O 95%"}, {"frequency_cm-1": 586, "symmetry": "B (⊥ b)", "relative_intensity": 46, "raman_active": true, "kinetic_energy": "O 93%"}, {"frequency_cm-1": 606, "symmetry": "A (∥ b)", "relative_intensity": 38, "raman_active": true, "kinetic_energy": "O 94%"}, {"frequency_cm-1": 632, "symmetry": "A (∥ b)", "relative_intensity": 93, "raman_active": true, "kinetic_energy": "O 94%"}, {"frequency_cm-1": 639, "symmetry": "B (⊥ b)", "relative_intensity": 53, "raman_active": true, "kinetic_energy": "O 93%"}, {"frequency_cm-1": 656, "symmetry": "A (∥ b)", "relative_intensity": 38, "raman_active": true, "kinetic_energy": "O 93%"}, {"frequency_cm-1": 677, "symmetry": "B (⊥ b)", "relative_intensity": 46, "raman_active": true, "kinetic_energy": "O 92%"}, {"frequency_cm-1": 741, "symmetry": "A (∥ b)", "relative_intensity": 6, "raman_active": true, "kinetic_energy": "O 91%"}, {"frequency_cm-1": 745, "symmetry": "B (⊥ b)", "relative_intensity": 21, "raman_active": true, "kinetic_energy": "O 88%", "motion": "stretches Mo–O"}, {"frequency_cm-1": 747, "symmetry": "A (∥ b)", "relative_intensity": 2, "raman_active": true, "kinetic_energy": "O 86%", "motion": "stretches Mo–O"}, {"frequency_cm-1": 760, "symmetry": "B (⊥ b)", "relative_intensity": 10, "raman_active": true, "kinetic_energy": "O 88%", "motion": "stretches Mo–O"}, {"frequency_cm-1": 840, "symmetry": "A (∥ b)", "relative_intensity": 94, "raman_active": true, "kinetic_energy": "O 83%, Mo 17%", "motion": "stretches Mo–O"}, {"frequency_cm-1": 857, "symmetry": "B (⊥ b)", "relative_intensity": 68, "raman_active": true, "kinetic_energy": "O 84%, Mo 15%", "motion": "stretches Mo–O"}, {"frequency_cm-1": 876, "symmetry": "A (∥ b)", "relative_intensity": 0, "raman_active": true, "kinetic_energy": "O 84%, Mo 16%", "motion": "stretches Mo–O"}, {"frequency_cm-1": 888, "symmetry": "B (⊥ b)", "relative_intensity": 32, "raman_active": true, "kinetic_energy": "O 84%, Mo 16%", "motion": "stretches Mo–O"}, {"frequency_cm-1": 916, "symmetry": "B (⊥ b)", "relative_intensity": 26, "raman_active": true, "kinetic_energy": "O 93%", "motion": "stretches Mo–O"}, {"frequency_cm-1": 918, "symmetry": "A (∥ b)", "relative_intensity": 4, "raman_active": true, "kinetic_energy": "O 93%", "motion": "stretches Mo–O"}, {"frequency_cm-1": 930, "symmetry": "B (⊥ b)", "relative_intensity": 21, "raman_active": true, "kinetic_energy": "O 90%", "motion": "stretches Mo–O"}, {"frequency_cm-1": 942, "symmetry": "A (∥ b)", "relative_intensity": 4, "raman_active": true, "kinetic_energy": "O 90%", "motion": "stretches Mo–O"}]}, "ground_state": {"method": "r²SCAN", "program": "dft", "energy_above_hull_meV_per_atom": 4, "magnetic_order": "none"}, "notes_on_the_results": {"notes": ["The second strongest line, at 840 cm⁻¹, is 94% as strong as the strongest, so a small error could make them change places.", "The Born charges, as means over directions and each element's atoms, are 3.12 for Ba, 5.66 for Mo, 3.78 for Te and −2.02 for O. A line's dipole needn't follow from the mean Born charges, since their principal values run from 2.61 to 3.93 for Ba, from 4.02 to 7.35 for Mo, from 2.58 to 4.91 for Te and from −5.67 to −0.74 for O."]}, "run_times": {"this_property": ["r²SCAN DFPT Γ-point phonons, permittivity and Born charges with their ground state (26 atoms, 24 k-points, further k-points of its own for the field's response): 2.4 min on 16 vCPUs (Intel Xeon).", "r²SCAN DFPT Γ-point phonons with their ground state (26 atoms, 96 k-points): 7.7 min on 16 vCPUs (Intel Xeon).", "Together these used 2.7 vCPU-hours."]}}